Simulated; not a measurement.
{"formula": "SiO2", "space_group": "I-42d", "property": "orbital make-up of the electronic states", "method": {"name": "r²SCAN, with Löwdin's projections of the states", "program": "our DFT code", "known_error": "In our tests on 61 crystals, our DFT code and VASP agreed within 0.05 eV on a centre and 1 point on a share nine times in ten, but another choice of orbitals often changes a share by 10 to 60% of itself, and typically moves a centre by 0.1 eV, or by 0.3 for an early metal's d and 0.7 for a metal's p."}, "notes": ["Our DFT code projects the states on free atoms' orbitals, made orthogonal by Löwdin's method, and our own script averages over energy, so counts and shares are approximate.", "A shell's centre is the mean energy of the middle 80% of its filled states, over all its element's atoms, and its marks are the means around their 10% and 90% points. Its count includes its share of the bonds, so a formally empty shell has one too.", "What a shell has below the lowest energy that is counted, as in the 2s bands of N, O and F, is left out, so its count can be short.", "Energies are from the valence-band top, and states are counted down to −12 eV. A shell may have gaps between its marks, so its centre is a mean and needn't be a level. Weight in a distant band can pull a mark far out, and the centre too.", "The shares of the highest filled and the lowest empty state are means over any states that are degenerate with them. Those within 0.3 eV can differ, since a flatter band nearby can outweigh that state.", "The remaining notes are on the crystal's structure and ground state.", "A real form can lie above another if it is made at high pressure or temperature. DFT can also misrank two forms, as r²SCAN puts rutile above anatase, and hcp Co above bcc.", "The gap in r²SCAN is typically 20 to 30% too narrow, by our tests."], "caution": "Some of these results are doubtful; see the notes after them.", "structure": {"cell": {"a": 4.946, "c": 7.314}, "sites": [["Si", "4a", 0, 0, 0], ["O", "8d", 0.0981, 0.25, 0.125]], "relaxed_in": "r²SCAN", "starting_structure": "a calculated one from the Open Quantum Materials Database"}, "values": {"filled_shells": {"Si 3p": {"electrons_per_atom": 0.9, "centre_eV": -4.4, "lower_mark_eV": -6.6, "upper_mark_eV": -1.7}, "O 2p": {"electrons_per_atom": 5.2, "centre_eV": -2.51, "lower_mark_eV": -6.5, "upper_mark_eV": -0.3}}, "shares_within_0.3_eV_of_the_valence_band_top_percent": {"O 2p": 98, "Si 3p": 1, "the rest": 2}, "shares_within_0.3_eV_of_the_conduction_band_bottom_percent": {"Si 3p": 6, "O 2p": 2, "the rest": 91}, "shares_of_the_highest_filled_state_percent": {"O 2p": 98, "Si 3p": 1, "the rest": 1}, "shares_of_the_lowest_empty_state_percent": {"O 2p": 2, "the rest": 98}}, "ground_state": {"method": "r²SCAN", "program": "our DFT code", "energy_above_hull_meV_per_atom": 6, "magnetic_order": "none"}, "notes_on_the_results": {"notes": ["The rest of the states lies in shells that aren't named, such as most elements' outer s, or in no orbital, as between the atoms. At the conduction-band bottom it is so large that the named shells are a poor description.", "The remaining notes are on the crystal's structure and ground state.", "The crystal's relaxation began in space group Cc with 6 atoms in the primitive cell, and ended within 0.03 Å of the higher symmetry of space group I-42d.", "The crystal lies 6 meV per atom above another structure of this formula, a measured one (COD 9005017) in space group P3_221."]}, "run_times": {"this_property": ["Our DFT code, r²SCAN single point with density of states (6 atoms, 252 k-points, 2,940-point k-mesh for the density of states): 38 s on 16 vCPUs (Intel Xeon)."]}}